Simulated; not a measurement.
{"formula": "NiPt", "space_group": "P4/mmm", "property": "magnetic moments under pressure", "method": {"name": "r²SCAN, from cells of slightly less and more volume with the shape and atoms relaxed, at 0 K", "program": "dft", "known_error": "In our tests of r²SCAN on three strongly magnetic metals, the net moment's fall with pressure was within 12% of the measured one in two of them, but three times too small in YFe₂, and in 29 crystals whose d ln m/d ln V was 1 or more, another meta-GGA found no magnetic order in half, and typically differed by a factor of two in the rest."}, "notes": ["The values leave out spin–orbit coupling.", "The remaining notes are on the crystal's structure and ground state.", "r²SCAN can give a metal moments that are too large, or that the real one lacks, and can choose the wrong order."], "caution": "The crystal's structure or ground state is in some doubt; see the notes after the results.", "values": {"log_moment_slope_with_log_volume": 0.95, "hydrostatic_bulk_modulus_GPa": 232}, "structure": {"cell": {"a": 2.71, "c": 3.572}, "sites": [["Ni", "1a", 0, 0, 0], ["Pt", "1d", 0.5, 0.5, 0.5]], "relaxed_in": "r²SCAN", "starting_structure": "a calculated one from the Materials Project"}, "ground_state": {"method": "r²SCAN", "program": "dft", "energy_above_hull_meV_per_atom": 0, "magnetic_order": "ferromagnetic"}, "notes_on_the_results": {"notes": ["With 2% less and more volume (steps of 0.02 in ln V), and the shape and atoms relaxed, in the same magnetic order, the pressure changes by +4.88 and −4.41 GPa, which is a bulk modulus of 232 GPa. Each 1% of volume changes a by 0.29% and c by 0.41%.", "The integral of the spin density's size, which is 0.74 μB per atom, changes by −1.99% when squeezed and by +1.82% when stretched, so d ln m/d ln V is 0.95. The net moment changes by −0.024 and +0.021 μB per formula unit.", "The remaining notes are on the crystal's structure and ground state.", "Learned potentials relaxed some other structures of this formula and put them higher, and DFT didn't calculate them, so one may still be lower."]}, "run_times": {"this_property": ["r²SCAN relaxation in a fixed cell, 7 runs (2 atoms, 7,514 k-points, spin-polarised, 1 step): 9 to 13 s each on 16 vCPUs (AMD EPYC), summing to 74 s."]}}